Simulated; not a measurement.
{"formula": "CsMgCl3", "space_group": "P6_3/mmc", "property": "dielectric response", "method": {"name": "r²SCAN perturbation theory for the field, and r²SCAN+rVV10 finite displacements for the vibrations, at 0 K", "program": "dft", "known_error": "In our tests against measurements, in r²SCAN, electronic permittivities of main-group and closed-shell compounds were typically 4% too high (65 crystals), and static ones under 20 were 4% off (85, mostly measured at room temperature)."}, "notes": ["The indices and the reflectance, at normal incidence, hold well below the gap and above the vibrations, and the polarisability is by Clausius and Mossotti's relation. A single permittivity is a mean over directions, and the single index and the reflectance follow from the mean electronic permittivity. The principal indices are listed lowest first, and the birefringence is their spread.", "Tensors have x along a and y in the plane of a and b, and a Born tensor is that of the atom at its site's listed position, with a row for each direction of the field.", "The listed frequencies are harmonic, at Γ and transverse, with each degenerate set given once. Stability away from Γ wasn't calculated.", "The remaining notes are on the crystal's structure and ground state.", "The gap of a halide in r²SCAN+rVV10 is typically 25 to 35% too narrow, by our tests."], "values": {"static_permittivity": 6.31, "electronic_permittivity": 2.68, "ionic_permittivity": 3.62, "refractive_index": 1.64, "principal_refractive_indices": [1.636, 1.636, 1.644], "birefringence": 0.008, "reflectance_below_the_gap": 0.059, "electronic_polarisability_Å3_per_formula_unit": 11.8, "static_permittivity_tensor": [[5.46, 0, 0], [0, 5.46, 0], [0, 0, 8.0]], "electronic_permittivity_tensor": [[2.67, 0, 0], [0, 2.67, 0], [0, 0, 2.7]], "born_charges_e": [{"site": "Cs", "mean": 1.35, "tensor": [[1.4, 0, 0], [0, 1.4, 0], [0, 0, 1.26]]}, {"site": "Mg", "mean": 1.98, "tensor": [[1.82, 0, 0], [0, 1.82, 0], [0, 0, 2.32]]}, {"site": "Cl", "mean": -1.11, "tensor": [[-0.9, 0, 0], [0, -1.25, 0], [0, 0, -1.19]]}], "infrared_active_frequencies_cm-1": [49, 80, 172, 251, 314], "permittivity_that_each_adds": [1.14, 1.27, 0.09, 0.63, 0.5], "other_optical_frequencies_cm-1": [41, 56, 76, 116, 131, 136, 136, 191, 213, 228, 230, 257, 389], "highest_polar_longitudinal_frequency_cm-1": 357}, "structure": {"cell": {"a": 7.188, "c": 6.124}, "sites": [["Cs", "2c", "1/3", "2/3", 0.25], ["Mg", "2a", 0, 0, 0], ["Cl", "6h", 0.842, 0.684, 0.25]], "relaxed_in": "r²SCAN+rVV10", "starting_structure": "a calculated one from the Materials Project"}, "ground_state": {"method": "r²SCAN+rVV10", "program": "dft", "energy_above_hull_meV_per_atom": 0, "magnetic_order": "none"}, "notes_on_the_results": {"notes": ["Of the 3.62 that the ions add to the mean permittivity, 1.27 comes from the vibration at 80 cm⁻¹ (kinetic energy 49% Cs and 42% Cl), 1.14 from that at 49 cm⁻¹ (50% Cs and 41% Cl) and 0.63 from that at 251 cm⁻¹ (81% Mg and 19% Cl). The polar vibrations' mean frequency, weighted by what each adds and taken over inverse squares, is 73 cm⁻¹.", "The lowest optical vibration's kinetic energy is 100% Cs, and the highest one's 92% Mg.", "The structure's symmetry forbids piezoelectricity."]}, "run_times": {"this_property": ["r²SCAN+rVV10 finite-difference Γ-point phonons with their ground state (10 atoms, 4×4×4 k-mesh): 22 s on 16 vCPUs (AMD EPYC).", "r²SCAN DFPT permittivity and Born charges with their ground state (10 atoms, 4×4×4 k-mesh, further k-points of its own for the field's response): 11 s on 16 vCPUs (AMD EPYC).", "Together these used 8.8 vCPU-minutes."]}}